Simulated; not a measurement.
{"formula": "CrPdP", "space_group": "P-62m", "property": "magnetic ground state among collinear orders", "method": {"name": "r²SCAN", "program": "dft", "known_error": "On metals of V to Ni other than oxides and halides in our tests, it told rightly whether a magnet has a net moment or is an antiferromagnet in 82 of 96, made strong magnets' net moments 14% too large on average, and gave moments to 13 of 22 that have no magnetic order. Its competing phases and elements may have used one too. Put on one zero, their energies agreed within 0.13 meV per atom in nine of ten, but about one magnetic run in fifty ended in another state."}, "notes": ["The moments are spins alone, and a site's is that within a sphere whose radius is about 0.4 of its atom's shortest bond.", "A label such as P1 counts that element's sites, in the structure's order.", "Moments that are too large can reverse the polarisation's sign, as they do in iron.", "In our tests r²SCAN made most magnetic metals' net moments too large, a few by over half. A weak moment can be several times too large, and even a large one may not be real.", "r²SCAN's large moments on Cr made several metals' volumes over 5% too large in our tests."], "caution": "Some of these results are doubtful; see the notes after them.", "structure": {"cell": {"a": 6.41, "c": 3.589}, "sites": [["Cr", "3f", 0.3949, 0, 0], ["Pd", "3g", 0.7326, 0, 0.5], ["P", "1a", 0, 0, 0], ["P", "2d", "1/3", "2/3", 0.5]], "relaxed_in": "r²SCAN", "starting_structure": "a calculated one from the Materials Project"}, "values": {"magnetic_order": "ferromagnetic", "kind_of_order_is_decided_in_this_method": true, "net_moment_μB_per_formula_unit": 3.18, "magnetisation_T": 0.87, "site_moments_μB": {"Cr": 3.23, "Pd": -0.1, "P1": -0.21, "P2": -0.21}, "spin_polarisation_at_fermi_level_percent": -4, "list_of_orders": [{"order": "parallel spins", "energy_meV_per_magnetic_atom": 0}, {"order": "spins opposed in none of the Cr–Cr pairs at 3.41 Å, half at 3.59 Å and none at 4.38 Å", "energy_meV_per_magnetic_atom": 80}, {"order": "spins opposed in none of the Cr–Cr pairs at 3.41 Å, all at 3.59 Å and none at 4.38 Å", "energy_meV_per_magnetic_atom": 118}, {"order": "spins opposed in 1/3 of the Cr–Cr pairs at 3.41 Å, none at 3.59 Å and 2/3 at 4.38 Å", "energy_meV_per_magnetic_atom": 135}]}, "ground_state": {"method": "r²SCAN", "program": "dft", "energy_above_hull_meV_per_atom": 0}, "notes_on_the_results": {"notes": ["By their coarse meshes of k-points, the list's energies can be several meV off.", "The polarisation is averaged over about 0.1 eV, and is negative since it favours the minority spin.", "This is the lowest state found from ten collinear starts. The list's distances and energies, per Cr, are from rougher runs with fewer k-points, on the structure relaxed from parallel spins. With the two compared states relaxed and with the full k-points, the best other state of short period lies 114 meV per Cr higher. An order that turns over less often, as with two layers up and two down, lies closer to parallel spins, at +80 meV per Cr in the rougher runs, but isn't counted as the best other state. The list leaves out further states, from +138 up."]}}